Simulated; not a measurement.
{"formula": "CaRhAs", "space_group": "P2_13", "property": "plasma frequency and Fermi velocity", "method": {"name": "r²SCAN", "program": "The DFT code and BoltzTraP2 26.3.1", "known_error": "In our tests on 28 metals, its plasma frequencies missed the measured ones by 13% in the median and were mostly too high, most of all in the magnets Fe and FeSn, at 1.7 and 2.6 times the measured."}, "notes": ["BoltzTraP2 interpolated the bands from 60 irreducible k-points. The sums over the Fermi surface are at 300 K, without spin–orbit coupling. The plasma frequency is Drude's, unscreened. All electrons are taken to have one mean free path λ, which isn't calculated. Correlations that make electrons heavier are left out."], "caution": "The crystal's structure or ground state is in some doubt; see the notes after the results.", "structure": {"cell": {"a": 6.363}, "sites": [["Ca", "4a", 0.112, 0.112, 0.112], ["Rh", "4a", 0.4204, 0.4204, 0.4204], ["As", "4a", 0.8212, 0.8212, 0.8212]], "relaxed_in": "r²SCAN", "starting_structure": "a calculated one from the Alexandria database"}, "values": {"plasma_frequency_eV": 2.44, "rms_fermi_velocity_1e5_m_per_s": 4.68, "resistivity_times_mean_free_path_1e-16_ohm_m2": 38.9}, "ground_state": {"method": "r²SCAN", "program": "dft", "energy_above_hull_meV_per_atom": 53, "magnetic_order": "none"}, "notes_on_the_results": {"notes": ["On their own k-mesh, these sums have 0.22 states per eV and atom at the Fermi level.", "The remaining notes are on the crystal's structure and ground state.", "Another structure of this formula, one from Alexandria in space group P-62m, lies 40 meV per atom below the crystal."]}, "run_times": {"this_property": ["r²SCAN single point with band energies (12 atoms, 250 k-points, bands at 35 k-points): 37 s on 4 vCPUs (Intel Xeon).", "r²SCAN single point with band energies, 2 runs (12 atoms, 250 k-points): 11 s (bands at 60 k-points) and 66 s (bands at 320 k-points) on 16 vCPUs (Intel Xeon).", "BoltzTraP2, band interpolation and Boltzmann transport, 2 runs (12 atoms, 6 bands): 2 s (60 irreducible k-points) and 3 s (35 irreducible k-points) on 4 vCPUs (AMD EPYC).", "Together these used 23 vCPU-minutes."]}}